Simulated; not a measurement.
{"material": "amorphous Al₀.₆Ta₀.₄O₁.₁₆N₀.₅ on Si", "family": "amorphous insulators on silicon, germanium and other cubic channels", "design": {"channel": "Si", "host": "Al", "guest": "Ta", "share": 0.4, "nitrogen": 0.3}, "what": "one cell of amorphous Al₀.₆Ta₀.₄O₁.₁₆N₀.₅", "formula": "Al26Ta17N21O50", "method": "Quenched from the melt with the learned potential PET-MAD, which also gave the vibrations, and relaxed with its cell in r²SCAN (our DFT code). The gap with vibrations is from one snapshot, so its difference from the gap at rest is noisy. A gap is at Γ. It passes over one filled level for every 20 anions, and up to as many empty ones that are spread over fewer than ten atoms. The optical permittivity is from r²SCAN in VASP.", "check_against_measurements": {"summary": "This method failed its check, against internal photoemission from one group on 12 channels and photoemission from seven groups on silicon. Between channels, a change in the insulator's conduction edge over the channel's valence edge was 0.68 eV off (root mean square), where 0.5 was allowed and predicting no change gives 0.70. A change of insulator was 0.69 eV off for electrons, against 0.64, and 0.87 for holes, against 0.92. Without silica, both were about twice as far off as predicting no change. Against internal photoemission, the conduction edges of insulators other than silica lay 0.5 eV too low on silicon, on average, and 0.5 eV too high on germanium. Barriers for holes were 0.7 eV too high on average, and Al₂O₃'s and HfO₂'s on silicon 0.9 to 2.3 eV too high. Nine of the alloy channels weren't compared, SiGe among them. The channel's gap, which the barrier for electrons subtracts, is unchecked, as are the density, the permittivity and the bonds.", "properties": {}}, "caveats": ["By our own rule, a cell is partly crystallised if its cations' strongest Bragg peak is over half a perfect crystal's. Glassy ones have 0.15 to 0.4 of it, and some lie between.", "The hybrid's gaps of these glasses can miss those of real films by about 2 eV either way. Silica's is 9.9 eV against a measured 8.9 (Afanas'ev and Stesmans, 2000)."], "quench_ps": 14.4, "partly_crystallised": false, "density_g_cm3": 5.572, "optical_permittivity_zz": 4.013, "gap_ev": {"r2scan": 3.155, "hse06": 4.108, "dielectric_dependent_pbe0": 4.863, "dielectric_dependent_pbe0_with_vibrations": 4.647}, "cations": {"Al": {"anions_around": 4.462, "median_bond_angstrom": 1.839}, "Ta": {"anions_around": 5.647, "median_bond_angstrom": 2.016}}, "largest_force_left_ev_angstrom": 0.02, "structure_from_learned_potential": {"lattice_angstrom": [[11.354, 0.0, 0.0], [0.0, 11.354, 0.0], [0.0, 0.0, 11.354]], "sites_fractional": [["O", 0.7404, 0.5064, 0.4072], ["O", 0.4892, 0.4138, 0.8563], ["Ta", 0.9874, 0.4913, 0.7365], ["Al", 0.7379, 0.5172, 0.5663], ["Al", 0.0539, 0.0412, 0.5567], ["O", 0.2912, 0.7314, 0.7403], ["O", 0.9665, 0.0922, 0.2782], ["Al", 0.4435, 0.7136, 0.6918], ["Al", 0.4847, 0.7899, 0.3462], ["O", 0.3223, 0.2933, 0.1974], ["Al", 0.8018, 0.6487, 0.1028], ["N", 0.146, 0.9837, 0.4373], ["O", 0.0353, 0.4673, 0.4315], ["Al", 0.1966, 0.4252, 0.4064], ["Al", 0.2396, 0.58, 0.9679], ["Al", 0.5489, 0.5006, 0.7318], ["Ta", 0.6263, 0.2428, 0.5832], ["N", 0.0387, 0.3376, 0.6963], ["Al", 0.2603, 0.5768, 0.6788], ["O", 0.7378, 0.076, 0.2685], ["O", 0.0853, 0.7666, 0.5339], ["O", 0.3195, 0.4541, 0.0355], ["Ta", 0.6466, 0.4184, 0.9706], ["Al", 0.3851, 0.8039, 0.0732], ["O", 0.12, 0.5292, 0.0611], ["N", 0.5345, 0.0409, 0.8402], ["O", 0.1002, 0.59, 0.6711], ["Al", 0.3986, 0.5413, 0.4749], ["N", 0.5032, 0.9705, 0.3679], ["Ta", 0.038, 0.2009, 0.0292], ["O", 0.8878, 0.1514, 0.0657], ["N", 0.0579, 0.3295, 0.1373], ["Ta", 0.343, 0.3413, 0.9048], ["O", 0.4003, 0.9664, 0.0837], ["O", 0.1539, 0.114, 0.6463], ["Ta", 0.4733, 0.3145, 0.2974], ["Ta", 0.9571, 0.4525, 0.0319], ["N", 0.963, 0.6838, 0.1105], ["O", 0.2535, 0.5076, 0.8276], ["O", 0.2404, 0.5445, 0.509], ["N", 0.7857, 0.4776, 0.0729], ["O", 0.5026, 0.1616, 0.2144], ["O", 0.5041, 0.8127, 0.9671], ["Al", 0.2126, 0.3989, 0.1454], ["Ta", 0.1576, 0.8165, 0.3904], ["N", 0.3256, 0.8162, 0.402], ["O", 0.036, 0.1107, 0.8628], ["O", 0.6958, 0.4967, 0.8429], ["N", 0.255, 0.7412, 0.9976], ["O", 0.9638, 0.975, 0.6656], ["Ta", 0.1228, 0.0518, 0.2706], ["Al", 0.6397, 0.8112, 0.5541], ["O", 0.1714, 0.2885, 0.9263], ["N", 0.5454, 0.2393, 0.4269], ["Ta", 0.0374, 0.8303, 0.0758], ["N", 0.8861, 0.5403, 0.6168], ["O", 0.9256, 0.1066, 0.5015], ["N", 0.8423, 0.2991, 0.3169], ["O", 0.8761, 0.6895, 0.4242], ["Al", 0.725, 0.6696, 0.3934], ["Al", 0.0682, 0.5879, 0.2106], ["O", 0.131, 0.2831, 0.3644], ["Al", 0.7816, 0.8856, 0.9767], ["O", 0.073, 0.8649, 0.8921], ["O", 0.5478, 0.6551, 0.7957], ["N", 0.8982, 0.9162, 0.0849], ["O", 0.6349, 0.7948, 0.3932], ["N", 0.6744, 0.2563, 0.9375], ["N", 0.4246, 0.5586, 0.6348], ["O", 0.5572, 0.5739, 0.0434], ["O", 0.7174, 0.1212, 0.4799], ["O", 0.9413, 0.4897, 0.2285], ["Al", 0.8156, 0.0364, 0.5991], ["Al", 0.5897, 0.6871, 0.9391], ["Al", 0.7995, 0.0454, 0.1324], ["Ta", 0.7619, 0.4311, 0.2592], ["N", 0.3959, 0.2051, 0.981], ["O", 0.7063, 0.6396, 0.2297], ["Al", 0.9785, 0.9705, 0.8167], ["Ta", 0.1267, 0.2217, 0.7655], ["O", 0.5077, 0.2003, 0.6793], ["Al", 0.5273, 0.9662, 0.9863], ["O", 0.2991, 0.0809, 0.3018], ["Al", 0.231, 0.8258, 0.8551], ["O", 0.4661, 0.7431, 0.1919], ["O", 0.3656, 0.4041, 0.3982], ["O", 0.0829, 0.6739, 0.3362], ["Al", 0.8442, 0.1436, 0.3713], ["Ta", 0.347, 0.1327, 0.1263], ["O", 0.7408, 0.908, 0.6004], ["Al", 0.6016, 0.0956, 0.3464], ["O", 0.9452, 0.3256, 0.9319], ["N", 0.5872, 0.4201, 0.2238], ["O", 0.7432, 0.1428, 0.7019], ["O", 0.6786, 0.6579, 0.5559], ["O", 0.2966, 0.9672, 0.8253], ["O", 0.7349, 0.7362, 0.9869], ["O", 0.8265, 0.9691, 0.8536], ["Ta", 0.0022, 0.6199, 0.4996], ["O", 0.1932, 0.4974, 0.2626], ["O", 0.3758, 0.0324, 0.5976], ["O", 0.3048, 0.2421, 0.7581], ["Al", 0.5448, 0.5956, 0.207], ["Ta", 0.6901, 0.1075, 0.8656], ["Al", 0.0018, 0.3524, 0.3085], ["N", 0.6791, 0.0032, 0.0239], ["N", 0.1715, 0.1085, 0.1062], ["O", 0.9604, 0.55, 0.8922], ["Ta", 0.3576, 0.9846, 0.436], ["O", 0.4852, 0.6144, 0.3628], ["N", 0.6411, 0.4053, 0.6247], ["N", 0.1178, 0.8848, 0.2218], ["O", 0.4957, 0.821, 0.6022], ["Ta", 0.3912, 0.0845, 0.7517]]}, "structure_after_r2scan": {"lattice_angstrom": [[11.31, -0.018, -0.043], [-0.018, 11.405, -0.057], [-0.043, -0.057, 11.257]], "sites_fractional": [["O", 0.7422, 0.508, 0.4083], ["O", 0.4884, 0.4141, 0.8565], ["Ta", 0.9874, 0.487, 0.7393], ["Al", 0.7385, 0.518, 0.5678], ["Al", 0.0526, 0.0407, 0.5548], ["O", 0.2921, 0.7298, 0.7409], ["O", 0.9607, 0.089, 0.2692], ["Al", 0.445, 0.7115, 0.6944], ["Al", 0.4842, 0.7894, 0.3481], ["O", 0.3196, 0.2921, 0.1947], ["Al", 0.8024, 0.6492, 0.105], ["N", 0.1436, 0.9831, 0.435], ["O", 0.0341, 0.4669, 0.4325], ["Al", 0.1948, 0.4239, 0.4078], ["Al", 0.2395, 0.5796, 0.9689], ["Al", 0.55, 0.5003, 0.7327], ["Ta", 0.6272, 0.2433, 0.5873], ["N", 0.0395, 0.3365, 0.6871], ["Al", 0.2604, 0.576, 0.6794], ["O", 0.735, 0.0768, 0.2675], ["O", 0.0925, 0.7652, 0.5397], ["O", 0.3191, 0.4526, 0.0361], ["Ta", 0.6455, 0.4194, 0.9681], ["Al", 0.3855, 0.8056, 0.0741], ["O", 0.1204, 0.5291, 0.0618], ["N", 0.5388, 0.0429, 0.8413], ["O", 0.0991, 0.5875, 0.6746], ["Al", 0.3975, 0.5415, 0.4754], ["N", 0.503, 0.9703, 0.3682], ["Ta", 0.0368, 0.2, 0.0252], ["O", 0.8833, 0.1498, 0.052], ["N", 0.0558, 0.3291, 0.1349], ["Ta", 0.3413, 0.3418, 0.9013], ["O", 0.4014, 0.9683, 0.083], ["O", 0.1563, 0.1122, 0.6424], ["Ta", 0.4712, 0.3151, 0.2978], ["Ta", 0.9548, 0.4537, 0.0303], ["N", 0.9633, 0.6829, 0.1134], ["O", 0.2511, 0.5059, 0.8276], ["O", 0.2382, 0.545, 0.5101], ["N", 0.7842, 0.4794, 0.073], ["O", 0.5005, 0.1628, 0.2134], ["O", 0.5033, 0.8135, 0.9666], ["Al", 0.2104, 0.3984, 0.1439], ["Ta", 0.1589, 0.8161, 0.3945], ["N", 0.3272, 0.8186, 0.4035], ["O", 0.0345, 0.1122, 0.8574], ["O", 0.6982, 0.4926, 0.8388], ["N", 0.2549, 0.7412, 0.9975], ["O", 0.9632, 0.9747, 0.6626], ["Ta", 0.1198, 0.0484, 0.2682], ["Al", 0.64, 0.8107, 0.5573], ["O", 0.1683, 0.289, 0.9233], ["N", 0.5431, 0.2389, 0.4277], ["Ta", 0.0388, 0.8269, 0.0741], ["N", 0.8878, 0.5394, 0.6191], ["O", 0.9248, 0.1059, 0.4986], ["N", 0.841, 0.2989, 0.3152], ["O", 0.8805, 0.6908, 0.4289], ["Al", 0.7288, 0.6705, 0.3962], ["Al", 0.0671, 0.5876, 0.212], ["O", 0.1287, 0.2829, 0.3646], ["Al", 0.7833, 0.8845, 0.9758], ["O", 0.0747, 0.8651, 0.8889], ["O", 0.5496, 0.6534, 0.7982], ["N", 0.9024, 0.9153, 0.084], ["O", 0.6353, 0.7933, 0.3955], ["N", 0.6719, 0.2573, 0.9415], ["N", 0.4247, 0.5575, 0.6359], ["O", 0.5574, 0.575, 0.0437], ["O", 0.7157, 0.123, 0.4809], ["O", 0.9405, 0.4893, 0.2288], ["Al", 0.8147, 0.0388, 0.599], ["Al", 0.5897, 0.6885, 0.9423], ["Al", 0.8077, 0.0447, 0.135], ["Ta", 0.7611, 0.431, 0.2592], ["N", 0.3897, 0.2011, 0.974], ["O", 0.7071, 0.6394, 0.232], ["Al", 0.9794, 0.9699, 0.8147], ["Ta", 0.126, 0.2225, 0.7596], ["O", 0.5091, 0.2056, 0.6858], ["Al", 0.5297, 0.9658, 0.9858], ["O", 0.2965, 0.0808, 0.3009], ["Al", 0.2321, 0.8264, 0.8541], ["O", 0.467, 0.7434, 0.1922], ["O", 0.3636, 0.4034, 0.4], ["O", 0.0861, 0.6735, 0.3382], ["Al", 0.8423, 0.1446, 0.3699], ["Ta", 0.3454, 0.1322, 0.1235], ["O", 0.7391, 0.9114, 0.6006], ["Al", 0.5998, 0.0972, 0.347], ["O", 0.9429, 0.329, 0.9263], ["N", 0.5847, 0.4219, 0.225], ["O", 0.7471, 0.1451, 0.7047], ["O", 0.6817, 0.6589, 0.5591], ["O", 0.2988, 0.9677, 0.826], ["O", 0.7358, 0.7359, 0.9885], ["O", 0.8285, 0.9657, 0.8525], ["Ta", 0.0065, 0.6183, 0.504], ["O", 0.1909, 0.4945, 0.2639], ["O", 0.3807, 0.0369, 0.5998], ["O", 0.3031, 0.2475, 0.7521], ["Al", 0.5447, 0.5958, 0.2079], ["Ta", 0.6957, 0.1087, 0.8716], ["Al", 0.0011, 0.3526, 0.3061], ["N", 0.6821, 0.0012, 0.0257], ["N", 0.1679, 0.1067, 0.1034], ["O", 0.96, 0.5541, 0.8942], ["Ta", 0.3583, 0.9878, 0.4366], ["O", 0.4823, 0.6149, 0.3635], ["N", 0.6416, 0.4054, 0.624], ["N", 0.1195, 0.8824, 0.2207], ["O", 0.4968, 0.8195, 0.6069], ["Ta", 0.3929, 0.088, 0.7574]]}, "run_times": ["r²SCAN and HSE06 on the channel's crystal in our DFT code (8 atoms): 26 s on 16 vCPUs (Intel Xeon).", "melt, quench and vibrations of the glass with PET-MAD, 6 runs (114 atoms): 4,423 to 4,719 s each on 4 vCPUs (AMD EPYC).", "r²SCAN relaxation of the glass in our DFT code, 6 runs (114 atoms): 211 to 469 s each on 16 vCPUs (AMD EPYC, Intel Xeon).", "levels of the glass in our DFT code, once with HSE06 and twice with dielectric-dependent PBE0, 6 runs (114 atoms): 229 to 441 s each on 16 vCPUs (AMD EPYC, Intel Xeon).", "melt and quench of the insulator on the channel with PET-MAD, 10 runs (229 atoms): 650 to 1,356 s each on 16 vCPUs (AMD EPYC, Intel Xeon).", "r²SCAN relaxation of the stack in our DFT code, 10 runs (229 atoms): 103 to 203 s each on 16 vCPUs (AMD EPYC, Intel Xeon)."]}